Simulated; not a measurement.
{"material": "C49-TiSi₂ on GaAs(110)", "family": "semiconductors under one contact", "design": {"semiconductor": "GaAs", "face": "(110)", "contact": "C49-TiSi2"}, "name": "C49-TiSi₂ on GaAs(110)", "semiconductor": "GaAs", "semiconductor_face": "(110)", "contact": "C49-TiSi2", "contact_structure": "C49", "contact_space_group": "Cmcm", "spin": "none, so any magnetic order is left out", "terminating_element": null, "segregated_element": null, "method": "Periodic cells of alternating semiconductor and contact, each with two interfaces and its own orientation of the contact, which takes the strain. The learned potential PET-MAD chose each cell's endings and arrangement. Our DFT code then relaxed all but the semiconductor's middle in r²SCAN (PAW, 480 eV). A barrier joins r²SCAN's Fermi level to the bulk's HSE06 band edges through the electrostatic potential in that middle, with spin–orbit coupling in the valence edge. It and the interface energy are means of the cell's two interfaces. The interface energy is against the bulk semiconductor and the strained contact, whose strain energy is the learned potential's, at the chemical potentials given, and against the pure element for any added atoms. A relaxation has settled once its forces are under 0.12 eV/Å and the next step promises under 0.03 eV, or once they are under 0.35 eV/Å and two steps have gained under 0.03 eV.", "check_against_measurements": {"summary": "The calculated electron barriers were compared with 84 published values, for cleanly laid metals and a few silicides on 16 semiconductors, and their difference between two semiconductors under one contact was 0.42 eV off (root mean square), or 0.38 eV without two partly finished cases. Diamond, SiC, GaN and ZnO were then set aside, as their barriers had been 0.6 to 1.2 eV off in separate checks of changing the contact, and on the other eleven it was 0.30 eV off, against 0.58 eV for predicting none, with barriers that were 0.16 eV too low on average, and nearly 0.4 eV on ZnS, ZnTe and CdTe. The difference between two contacts on one III–V crystal was worse than predicting none, and so was that between two nitrides or other such compounds on Si or Ge. On Ge, counting a later comparison, six of the seven contacts that were calculated under 0.35 eV measure 0.49 to 0.60. The ordered alloys, InAs, GaSb, AlSb, AlP, BP, BAs, BeTe, CdSe, the polar faces of CdS, compound contacts on any of these but Si and Ge, hole barriers, interface energies and the effect of changing the face are unchecked.", "properties": {"electron barrier": {"bar": "missed, with an error in a change of 0.42 eV, against a bar of 0.40 and 1.50 for predicting no change, once two partly finished cases are counted", "least_change_taken_as_resolved": "0.45 eV"}}, "failed": {"a barrier's change between two contacts on one III–V crystal": "an error in a change of 0.22 eV, against a bar of 0.40 and 0.17 for predicting no change", "a barrier's change between two nitrides or other such compounds on Si or Ge": "an error in a change of 0.36 eV, against a bar of 0.40 and 0.26 for predicting no change"}}, "notes": ["with one cell, the barrier is that of the arrangement found, and another search could give a different one", "arsenic's chemical potential is against its layers as r²SCAN relaxed them, which lie much further apart than in grey arsenic", "every interface is clean and at 0 K; the search lets the outer 3 to 4 Å of each crystal mix, which for a reactive metal can take up most or all of the contact, as that may be only 11 Å thick", "the search is short and can miss the lowest arrangement, and the barriers have no image lowering or band bending", "the k-mesh is shifted to leave out the zone's centre, so states at a band's very edge aren't sampled; a negative barrier means that the Fermi level lies in the band, and its size is rough", "VASP supplied the band edges' small steps from the k-mesh to the true extrema, and the spin–orbit shift"], "electron_barrier_eV": 0.37, "hole_barrier_eV": 0.85, "hse06_band_gap_eV": 1.23, "interface_energy_J_per_m2": 1.21, "values_are": "means over the cells", "cells_without_a_result": 0, "barrier_standard_error_eV": 0.14, "barrier_standard_error_is": "from the 0.14 eV by which such a contact's cells usually scatter", "chemical_potentials_against_the_elements_eV": {"Ga": -0.45, "As": -0.45, "Ti": -0.83, "Si": -0.41}, "cells": [{"contact_face": "(001)", "contact_strains_percent": [2.1, -6.6], "area_angstrom2": 45.5, "formula": "As26Ga26Si30Ti18", "electron_barrier_eV": 0.37, "hole_barrier_eV": 0.85, "interface_energy_J_per_m2": 1.21, "rough_electron_barriers_at_the_semiconductors_upper_and_lower_faces_from_the_field_in_its_middle_eV": [0.42, 0.32], "k_mesh": [4, 4, 1], "largest_force_eV_per_angstrom": 0.072, "relaxation_settled": true, "thickest_mixed_layer_angstrom": 1.3, "contact_atoms": 48, "contact_atoms_over_3.6_angstrom_from_the_semiconductors": 32, "structure_from_the_learned_potential": {"lattice_angstrom": [[4.01, 5.671, 0.0], [-4.01, 5.671, 0.0], [-3.623, -0.569, 40.948]], "species": ["Ti", "Ti", "Si", "Si", "Si", "Si", "Si", "Ti", "Si", "Ti", "Si", "Ti", "Ga", "As", "Ga", "As", "As", "As", "Ga", "Ga", "Ga", "Ga", "As", "As", "Ga", "As", "Ga", "As", "Ga", "As", "Ga", "As", "Ga", "As", "Ga", "As", "Ga", "As", "Ga", "As", "Ga", "As", "Ga", "As", "Ga", "As", "Ga", "As", "Ga", "As", "Ga", "As", "As", "As", "Ga", "Ga", "Ga", "As", "Ga", "As", "As", "Ga", "As", "Ti", "Ga", "Si", "Si", "Ti", "Si", "Ti", "Si", "Si", "Si", "Ti", "Si", "Ti", "Ti", "Ti", "Si", "Si", "Si", "Si", "Ti", "Ti", "Si", "Si", "Si", "Si", "Ti", "Ti", "Si", "Si", "Si", "Si", "Ti", "Ti", "Si", "Si", "Si", "Si"], "cartesian_positions_angstrom": [[-0.489, 9.148, -16.215], [-2.55, 6.278, -16.215], [2.865, 6.222, -16.171], [-0.045, 6.263, -16.179], [0.875, 3.329, -16.108], [-1.967, 3.654, -15.938], [0.818, 7.618, -14.393], [1.491, 5.059, -14.405], [-1.73, 7.971, -14.354], [-0.528, 2.247, -14.344], [0.012, 11.002, -14.186], [-1.273, 5.467, -13.991], [1.968, 8.319, -12.142], [0.076, 4.272, -12.16], [-1.905, 8.525, -12.01], [0.144, 9.957, -11.978], [1.992, 7.06, -10.036], [-1.982, 7.102, -10.029], [-0.012, 5.633, -10.029], [0.014, 11.384, -9.997], [1.994, 8.49, -8.015], [-1.989, 8.516, -8.002], [-0.006, 4.229, -8.028], [0.012, 9.931, -8.026], [0.0, 0.0, -6.015], [-2.005, 7.088, -6.015], [0.0, 5.671, -6.015], [2.005, 7.088, -6.015], [2.005, 2.835, -4.01], [0.0, 9.924, -4.01], [-2.005, 2.835, -4.01], [0.0, 4.253, -4.01], [-4.01, 5.671, -2.005], [-2.005, 7.088, -2.005], [0.0, 5.671, -2.005], [2.005, 7.088, -2.005], [2.005, 2.835, 0.0], [0.0, 9.924, 0.0], [-2.005, 2.835, 0.0], [0.0, 4.253, 0.0], [0.0, 0.0, 2.005], [-2.005, 7.088, 2.005], [0.0, 5.671, 2.005], [2.005, 7.088, 2.005], [-2.005, 8.506, 4.01], [0.0, 9.924, 4.01], [-2.005, 2.835, 4.01], [0.0, 4.253, 4.01], [0.0, 0.0, 6.015], [-2.005, 7.088, 6.015], [0.0, 5.671, 6.015], [2.005, 7.088, 6.015], [0.034, 4.218, 8.007], [-0.01, 9.913, 8.014], [2.003, 8.563, 7.958], [-1.974, 8.436, 8.081], [-0.108, 5.707, 9.901], [1.972, 7.077, 9.895], [0.012, 11.282, 10.029], [-2.056, 7.162, 10.198], [-0.434, 10.025, 12.139], [2.676, 7.689, 12.093], [0.275, 4.671, 12.164], [-0.391, 7.372, 12.339], [-3.432, 5.949, 13.787], [-0.976, 5.584, 13.989], [1.267, 8.472, 13.967], [1.854, 5.62, 14.001], [-1.673, 8.608, 14.13], [-0.15, 2.927, 14.12], [-0.65, 10.115, 15.765], [2.44, 7.4, 15.804], [0.412, 4.669, 15.818], [-0.164, 7.384, 15.845], [-2.696, 7.263, 15.886], [-2.172, 4.518, 15.922], [-0.135, 2.833, 17.627], [1.877, 5.654, 17.631], [-0.738, 5.646, 17.641], [1.26, 8.436, 17.627], [-1.619, 8.684, 17.607], [-3.642, 5.812, 17.629], [-0.177, 7.412, 19.419], [-2.18, 4.571, 19.409], [0.439, 4.596, 19.42], [2.445, 7.429, 19.418], [-2.691, 7.254, 19.41], [-0.682, 10.085, 19.431], [-0.13, 2.822, 21.206], [1.879, 5.667, 21.201], [-0.752, 5.647, 21.195], [1.258, 8.474, 21.199], [-1.637, 8.64, 21.214], [-3.623, 5.834, 21.232], [-0.173, 7.414, 22.993], [-2.179, 4.555, 22.978], [0.43, 4.625, 22.976], [2.444, 7.465, 23.0], [-2.669, 7.256, 23.061], [-0.7, 10.044, 22.992]]}, "structure_relaxed_in_r2scan": {"lattice_angstrom": [[4.01, 5.671, 0.0], [-4.01, 5.671, 0.0], [-3.54, -0.51, 40.955]], "species": ["Ti", "Ti", "Si", "Si", "Si", "Si", "Si", "Ti", "Si", "Ti", "Si", "Ti", "Ga", "As", "Ga", "As", "As", "As", "Ga", "Ga", "Ga", "Ga", "As", "As", "Ga", "As", "Ga", "As", "Ga", "As", "Ga", "As", "Ga", "As", "Ga", "As", "Ga", "As", "Ga", "As", "Ga", "As", "Ga", "As", "Ga", "As", "Ga", "As", "Ga", "As", "Ga", "As", "As", "As", "Ga", "Ga", "Ga", "As", "Ga", "As", "As", "Ga", "As", "Ti", "Ga", "Si", "Si", "Ti", "Si", "Ti", "Si", "Si", "Si", "Ti", "Si", "Ti", "Ti", "Ti", "Si", "Si", "Si", "Si", "Ti", "Ti", "Si", "Si", "Si", "Si", "Ti", "Ti", "Si", "Si", "Si", "Si", "Ti", "Ti", "Si", "Si", "Si", "Si"], "cartesian_positions_angstrom": [[-0.562, 9.081, -16.189], [-2.66, 6.21, -16.159], [2.765, 6.152, -16.162], [-0.137, 6.181, -16.111], [0.809, 3.25, -16.098], [-2.017, 3.587, -15.901], [0.79, 7.603, -14.404], [1.375, 4.971, -14.418], [-1.77, 7.909, -14.334], [-0.574, 2.192, -14.341], [-0.136, 10.946, -14.157], [-1.464, 5.35, -13.88], [2.031, 8.294, -12.117], [0.086, 4.319, -12.109], [-1.861, 8.614, -12.033], [0.264, 9.963, -11.937], [2.033, 7.046, -10.014], [-1.948, 7.166, -10.031], [0.001, 5.66, -10.019], [0.075, 11.402, -9.98], [2.022, 8.492, -8.021], [-1.969, 8.537, -8.004], [0.008, 4.251, -8.017], [0.046, 9.945, -8.013], [0.0, 0.0, -6.015], [-2.005, 7.088, -6.015], [0.0, 5.671, -6.015], [2.005, 7.088, -6.015], [2.005, 2.835, -4.01], [0.0, 9.924, -4.01], [-2.005, 2.835, -4.01], [0.0, 4.253, -4.01], [-4.01, 5.671, -2.005], [-2.005, 7.088, -2.005], [0.0, 5.671, -2.005], [2.005, 7.088, -2.005], [2.005, 2.835, 0.0], [0.0, 9.924, 0.0], [-2.005, 2.835, 0.0], [0.0, 4.253, 0.0], [0.0, 0.0, 2.005], [-2.005, 7.088, 2.005], [0.0, 5.671, 2.005], [2.005, 7.088, 2.005], [-2.005, 8.506, 4.01], [0.0, 9.924, 4.01], [-2.005, 2.835, 4.01], [0.0, 4.253, 4.01], [0.0, 0.0, 6.015], [-2.005, 7.088, 6.015], [0.0, 5.671, 6.015], [2.005, 7.088, 6.015], [0.039, 4.207, 7.984], [-0.003, 9.913, 7.999], [2.01, 8.55, 7.976], [-1.964, 8.429, 8.085], [-0.112, 5.696, 9.878], [1.975, 7.056, 9.913], [0.046, 11.289, 10.021], [-2.036, 7.167, 10.181], [-0.43, 10.0, 12.098], [2.622, 7.672, 12.135], [0.277, 4.656, 12.13], [-0.353, 7.361, 12.349], [-3.417, 6.02, 13.647], [-0.982, 5.584, 13.961], [1.251, 8.554, 13.977], [1.838, 5.638, 14.005], [-1.665, 8.618, 14.076], [-0.152, 2.972, 14.073], [-0.682, 10.103, 15.762], [2.445, 7.432, 15.774], [0.399, 4.677, 15.811], [-0.168, 7.381, 15.814], [-2.724, 7.254, 15.828], [-2.188, 4.539, 15.892], [-0.145, 2.849, 17.634], [1.86, 5.678, 17.626], [-0.761, 5.641, 17.629], [1.254, 8.431, 17.61], [-1.629, 8.668, 17.596], [-3.651, 5.815, 17.607], [-0.182, 7.389, 19.416], [-2.187, 4.556, 19.412], [0.428, 4.611, 19.419], [2.442, 7.444, 19.418], [-2.706, 7.253, 19.406], [-0.696, 10.083, 19.423], [-0.142, 2.836, 21.227], [1.868, 5.678, 21.217], [-0.756, 5.625, 21.209], [1.254, 8.448, 21.212], [-1.632, 8.626, 21.233], [-3.627, 5.814, 21.239], [-0.174, 7.396, 23.012], [-2.189, 4.542, 23.002], [0.425, 4.626, 22.999], [2.452, 7.454, 23.022], [-2.684, 7.254, 23.069], [-0.722, 10.056, 23.025]]}}], "notes_on_the_results": {"notes": ["the chemical potentials given are in the middle of the range that the two crystals allow; the search could add or remove atoms at those, as if from a reservoir, and the interface energy includes what that gained; had the two crystals been their only source, with pure elements left over, the same cells would give about 1.6 J/m², or less if those elements reacted in turn", "the calculated gap is 0.2 to 0.4 eV narrower than the measured one"]}, "run_times": ["structure search with the learned potential PET-MAD (100 atoms): 606 s on 16 vCPUs (AMD EPYC).", "r²SCAN relaxation in our DFT code (100 atoms): 140 s on 16 vCPUs (AMD EPYC).", "r²SCAN single point in our DFT code (100 atoms): 212 s on 16 vCPUs (AMD EPYC)."]}